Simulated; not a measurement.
{"formula": "YCuAs2", "space_group": "P4/nmm", "property": "Seebeck coefficient against doping and temperature", "of": {"carriers": "electrons"}, "method": {"name": "Boltzmann equation at a constant relaxation time, on HSE06's bands with spin–orbit coupling, as our own script fitted them to its levels and r²SCAN's", "program": "The DFT code and BoltzTraP2 26.3.1", "known_error": "In our tests on five undoped semimetals at 300 K, it had the wrong sign in two, and missed the measured coefficients by 8 to 79 μV/K, while it gave another, Fe₂VAl, a false gap of about 1 eV. In later tests with the DFT code on ScAs and WSi₂, whose bands overlap by over 1 eV, it had the right signs, and missed their small coefficients by up to 7 μV/K. Our only test on a doped crystal whose bands overlap by over 0.1 eV in r²SCAN was Cu₃SbSe₄, which is really a semiconductor, and there it missed measured coefficients by up to 370 μV/K."}, "notes": ["Each mass is that of one parabolic band with as many electrons and the same conductivity or Seebeck coefficient. Those are of the electrons alone, and count the undoped crystal's own among them. The Seebeck mass is null where no such band was found.", "While one sign of carrier conducts, the coefficient depends on how the relaxation time changes with energy, and not on its length. The second set of values has scattering in proportion to the density of states, which in doped crystals missed measurements by more, nearly always falling short, and sometimes had the wrong sign. Among undoped semimetals it had the measured sign in CoSi, NbP, NbAs, TaAs and ScAs, but on r²SCAN's bands not in Fe₂VAl.", "Doping only moves the Fermi level in the static crystal's bands, which is crude at 10²¹ per cm³. Phonon drag and polarons are left out, and whether the crystal can be so doped or so heated isn't calculated."], "caution": "Some of these results are doubtful; see the notes after them.", "structure": {"origin_choice": 2, "cell": {"a": 3.884, "c": 9.925}, "sites": [["Y", "2c", 0.25, 0.25, 0.2643], ["Cu", "2a", 0.75, 0.25, 0], ["As", "2b", 0.75, 0.25, 0.5], ["As", "2c", 0.25, 0.25, 0.8429]], "relaxed_in": "r²SCAN", "starting_structure": "a measured one from the Crystallography Open Database"}, "values": {"seebeck_coefficient_microvolt_per_K": null}, "ground_state": {"method": "r²SCAN", "program": "dft", "energy_above_hull_meV_per_atom": 0, "magnetic_order": "none"}, "notes_on_the_results": {"notes": ["The fit to HSE06's levels misses by more than our check allows. The interpolation misses further points by about 33 meV, which is more than our check allows. So the figures are only a guide, and aren't counted as this crystal's values.", "The bands are r²SCAN's, corrected by a fit to HSE06's own levels at 64 k-points. Near the edges the fit misses a point that is left out of it by about 72 meV, on average.", "The bands have an overlap of 1.20 eV, against an overlap of 1.09 eV in r²SCAN with spin–orbit coupling. A narrow gap or an overlap can change much with the method, and these results with it.", "Within 0.3 eV of their bottom, the conduction bands have minima at a point near k = (0.47, 0, 0) (4 valleys), at a point near k = (0.32, 0.11, 0.03) (8 valleys, 0.21 eV higher) and at a point near k = (0.29, 0.11, 0.47) (8 valleys, 0.24 eV higher). Here k is in the reciprocal axes of the conventional cell. Near the valence band's top the fit misses one of HSE06's own levels by 41 meV. Valleys with a barrier of under 15 meV between them count as one.", "BoltzTraP2 interpolated the bands from 678 k-points that symmetry leaves distinct, and misses further points in and around the overlap by about 33 meV.", "If the real crystal has a gap, even HSE06 may leave it too narrow or closed, since the structure was relaxed without one, which can move the bonds that set it.", "The undoped crystal's own electrons and holes change the coefficient by 10 μV/K or more up to 10²¹ per cm³ at 300 K, up to 10²¹ at 600 K and up to 10²¹ at 900 K, and the second set's often at heavier doping and lower temperature too. Those values hang on the overlap, and on giving electrons and holes the same relaxation time.", "The undoped values hang on the overlap, and the coefficient above all on the assumption that electrons and holes have the same relaxation time.", "The values without an axis are for grains of all orientations side by side. It can conduct under 5% as well along c as it does at best, so the coefficient there is of little use, and a few carriers of the other sign can set it.", "The highest power factor is sought among the dopings of 10¹⁷ to 10²¹ per cm³ that give the coefficient the carriers' own sign, and leave the Fermi level within 0.5 eV of the overlap. At 300, 600 and 900 K it is still rising at one of those limits. At 300, 600 and 900 K its coefficient is under 100 μV/K in size, so the carriers' own conduction of heat would leave a poor thermoelectric."]}, "run_times": {"this_property": ["r²SCAN+SOC single point with band energies, 12 runs (8 atoms, 384 k-points): from 14 s (bands at 15 k-points) to 29 s (bands at 85 k-points) on 16 vCPUs (AMD EPYC), summing to 4.3 min.", "Gaussian-process model of a hybrid's correction to the bands, 5 runs: 1 to 2 s each on 4 vCPUs (AMD EPYC), summing to 6 s.", "HSE06+SOC single point with band energies, 4 runs (8 atoms, 36 k-points, light settings): from 6.4 min (bands at 12 k-points) to 8.6 min (bands at 18 k-points) on 16 vCPUs (AMD EPYC), summing to 28 min.", "BoltzTraP2, band interpolation and Boltzmann transport (8 atoms, 10 bands, 678 irreducible k-points): 16 s on 4 vCPUs (AMD EPYC).", "BoltzTraP2, band interpolation and search for valleys (8 atoms, 10 bands, 678 irreducible k-points): 14 s on 4 vCPUs (AMD EPYC).", "Together these used 8.7 vCPU-hours."]}}